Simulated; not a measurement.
{"series": "Grain boundaries in W (bcc): symmetric tilt about [11-2]", "what_changes": "the tilt angle, which is 0° on (1-10)", "about": "These values are gathered from the members' own records, and the series may have further members that aren't given here. A pair of members is compared in the methods that have both. The methods disagree on it if two put it in opposite orders, each by more than any stated margin, and it's otherwise too close to tell if one is within that margin. Signs are counted likewise. A percentage is null where the mean size is within the margin. Agreement between methods doesn't show that they're right.", "quantities": [{"quantity": "the boundary's energy, in J/m²", "methods_and_checks": ["DFT at 0 K in the DFT code, on the lowest form that a search with potentials found, but for any that was set aside. r²SCAN relaxed it, and PBEsol and RPBE are single points, scaled to their own bulk volumes. The parted faces keep the boundary's repeat, with no larger reconstruction, and may keep part of the boundary. This sort missed its lab check, of clean boundaries in metals. The median of three of our higher-energy boundaries stood for a polycrystal. The energies were measured hot, and ours are at 0 K. Works of separation are unchecked."], "members": [{"member": "23.1°, Σ75 (7-51)[11-2] symmetric tilt boundary", "r²SCAN": 2.74, "PBEsol": 2.635, "RPBE": 2.451}, {"member": "27.5°, Σ53 (6-41)[11-2] symmetric tilt boundary", "r²SCAN": 2.862, "PBEsol": 2.756, "RPBE": 2.558}, {"member": "30.4°, Σ87 (11 -7 2)[11-2] symmetric tilt boundary", "r²SCAN": 2.888, "PBEsol": 2.782, "RPBE": 2.579}, {"member": "38.6°, Σ55 (9-52)[11-2] symmetric tilt boundary", "r²SCAN": 2.901, "PBEsol": 2.788, "RPBE": 2.59}, {"member": "44.4°, Σ21 (4-21)[11-2] symmetric tilt boundary", "r²SCAN": 2.844, "PBEsol": 2.715, "RPBE": 2.529}, {"member": "52.2°, Σ31 (7-32)[11-2] symmetric tilt boundary", "r²SCAN": 2.718, "PBEsol": 2.583, "RPBE": 2.414}, {"member": "63.0°, Σ11 (113)[1-10] symmetric tilt boundary", "r²SCAN": 2.6, "PBEsol": 2.478, "RPBE": 2.298}, {"member": "70.0°, Σ73 (11 -3 4)[11-2] symmetric tilt boundary", "r²SCAN": 2.759, "PBEsol": 2.638, "RPBE": 2.447}, {"member": "72.6°, Σ77 (8-23)[11-2] symmetric tilt boundary", "r²SCAN": 2.844, "PBEsol": 2.719, "RPBE": 2.524}, {"member": "78.5°, Σ15 (5-12)[11-2] symmetric tilt boundary", "r²SCAN": 2.817, "PBEsol": 2.693, "RPBE": 2.504}, {"member": "85.1°, Σ59 (7-13)[11-2] symmetric tilt boundary", "r²SCAN": 3.042, "PBEsol": 2.909, "RPBE": 2.705}, {"member": "88.8°, Σ49 (9-14)[11-2] symmetric tilt boundary", "r²SCAN": 3.019, "PBEsol": 2.878, "RPBE": 2.668}, {"member": "101.5°, Σ5 (210)[001] symmetric tilt boundary", "r²SCAN": 2.856, "PBEsol": 2.702, "RPBE": 2.534}, {"member": "111.5°, Σ79 (11 1 6)[11-2] symmetric tilt boundary", "r²SCAN": 3.038, "PBEsol": 2.91, "RPBE": 2.706}, {"member": "117.0°, Σ33 (714)[11-2] symmetric tilt boundary", "r²SCAN": 2.904, "PBEsol": 2.798, "RPBE": 2.593}, {"member": "122.9°, Σ35 (513)[11-2] symmetric tilt boundary", "r²SCAN": 2.92, "PBEsol": 2.81, "RPBE": 2.608}, {"member": "135.6°, Σ7 (321)[-111] symmetric tilt boundary", "r²SCAN": 2.531, "PBEsol": 2.425, "RPBE": 2.248}, {"member": "143.8°, Σ83 (735)[11-2] symmetric tilt boundary", "r²SCAN": 2.739, "PBEsol": 2.629, "RPBE": 2.447}, {"member": "149.6°, Σ29 (423)[11-2] symmetric tilt boundary", "r²SCAN": 2.698, "PBEsol": 2.58, "RPBE": 2.406}, {"member": "156.9°, Σ25 (534)[11-2] symmetric tilt boundary", "r²SCAN": 2.56, "PBEsol": 2.437, "RPBE": 2.274}, {"member": "161.4°, Σ77 (645)[11-2] symmetric tilt boundary", "r²SCAN": 2.717, "PBEsol": 2.594, "RPBE": 2.414}, {"member": "164.5°, Σ55 (756)[11-2] symmetric tilt boundary", "r²SCAN": 2.746, "PBEsol": 2.616, "RPBE": 2.435}, {"member": "168.3°, Σ97 (978)[11-2] symmetric tilt boundary", "r²SCAN": 2.746, "PBEsol": 2.62, "RPBE": 2.434}, {"member": "180.0°, Σ3 (111)[1-10] symmetric tilt boundary", "r²SCAN": 2.584, "PBEsol": 2.456, "RPBE": 2.274}], "agreement": {"margin": 0.02, "all methods": {"on_each_member's_sign": {"agree": 24, "disagree": 0}, "on_each_pair's_order": {"agree": 243, "disagree": 0, "too_close_to_tell": 33}}, "PBEsol against r²SCAN": {"on_each_member's_sign": {"agree": 24, "disagree": 0}, "on_each_pair's_order": {"agree": 246, "disagree": 0, "too_close_to_tell": 30}, "mean_difference": -0.122, "mean_absolute_difference_as_percent_of_the_mean_size": 4.4, "mean_absolute_difference_in_changes_between_members_as_percent_of_their_mean_size": 8.5}, "RPBE against r²SCAN": {"on_each_member's_sign": {"agree": 24, "disagree": 0}, "on_each_pair's_order": {"agree": 245, "disagree": 0, "too_close_to_tell": 31}, "mean_difference": -0.31, "mean_absolute_difference_as_percent_of_the_mean_size": 11.1, "mean_absolute_difference_in_changes_between_members_as_percent_of_their_mean_size": 10.5}}}, {"quantity": "the work of separation, in J/m²", "methods_and_checks": ["DFT at 0 K in the DFT code, on the lowest form that a search with potentials found, but for any that was set aside. r²SCAN relaxed it, and PBEsol and RPBE are single points, scaled to their own bulk volumes. The parted faces keep the boundary's repeat, with no larger reconstruction, and may keep part of the boundary. This sort missed its lab check, of clean boundaries in metals. The median of three of our higher-energy boundaries stood for a polycrystal. The energies were measured hot, and ours are at 0 K. Works of separation are unchecked."], "members": [{"member": "23.1°, Σ75 (7-51)[11-2] symmetric tilt boundary", "r²SCAN": 4.95, "PBEsol": 5.14, "RPBE": 4.28}, {"member": "27.5°, Σ53 (6-41)[11-2] symmetric tilt boundary", "r²SCAN": 4.91, "PBEsol": 5.08, "RPBE": 4.24}, {"member": "30.4°, Σ87 (11 -7 2)[11-2] symmetric tilt boundary", "r²SCAN": 4.92, "PBEsol": 5.11, "RPBE": 4.26}, {"member": "38.6°, Σ55 (9-52)[11-2] symmetric tilt boundary", "r²SCAN": 5.03, "PBEsol": 5.21, "RPBE": 4.35}, {"member": "44.4°, Σ21 (4-21)[11-2] symmetric tilt boundary", "r²SCAN": 5.1, "PBEsol": 5.3, "RPBE": 4.42}, {"member": "52.2°, Σ31 (7-32)[11-2] symmetric tilt boundary", "r²SCAN": 5.22, "PBEsol": 5.43, "RPBE": 4.53}, {"member": "63.0°, Σ11 (113)[1-10] symmetric tilt boundary", "r²SCAN": 5.39, "PBEsol": 5.59, "RPBE": 4.69}, {"member": "70.0°, Σ73 (11 -3 4)[11-2] symmetric tilt boundary", "r²SCAN": 5.28, "PBEsol": 5.48, "RPBE": 4.59}, {"member": "72.6°, Σ77 (8-23)[11-2] symmetric tilt boundary", "r²SCAN": 5.21, "PBEsol": 5.41, "RPBE": 4.53}, {"member": "78.5°, Σ15 (5-12)[11-2] symmetric tilt boundary", "r²SCAN": 5.22, "PBEsol": 5.41, "RPBE": 4.53}, {"member": "85.1°, Σ59 (7-13)[11-2] symmetric tilt boundary", "r²SCAN": 5.02, "PBEsol": 5.23, "RPBE": 4.35}, {"member": "88.8°, Σ49 (9-14)[11-2] symmetric tilt boundary", "r²SCAN": 5.04, "PBEsol": 5.27, "RPBE": 4.4}, {"member": "101.5°, Σ5 (210)[001] symmetric tilt boundary", "r²SCAN": 5.21, "PBEsol": 5.43, "RPBE": 4.53}, {"member": "111.5°, Σ79 (11 1 6)[11-2] symmetric tilt boundary", "r²SCAN": 4.93, "PBEsol": 5.13, "RPBE": 4.27}, {"member": "117.0°, Σ33 (714)[11-2] symmetric tilt boundary", "r²SCAN": 5.02, "PBEsol": 5.2, "RPBE": 4.34}, {"member": "122.9°, Σ35 (513)[11-2] symmetric tilt boundary", "r²SCAN": 4.97, "PBEsol": 5.15, "RPBE": 4.3}, {"member": "135.6°, Σ7 (321)[-111] symmetric tilt boundary", "r²SCAN": 5.1, "PBEsol": 5.28, "RPBE": 4.42}, {"member": "143.8°, Σ83 (735)[11-2] symmetric tilt boundary", "r²SCAN": 5.01, "PBEsol": 5.21, "RPBE": 4.34}, {"member": "149.6°, Σ29 (423)[11-2] symmetric tilt boundary", "r²SCAN": 5.12, "PBEsol": 5.32, "RPBE": 4.44}, {"member": "156.9°, Σ25 (534)[11-2] symmetric tilt boundary", "r²SCAN": 5.27, "PBEsol": 5.47, "RPBE": 4.57}, {"member": "161.4°, Σ77 (645)[11-2] symmetric tilt boundary", "r²SCAN": 5.13, "PBEsol": 5.34, "RPBE": 4.45}, {"member": "164.5°, Σ55 (756)[11-2] symmetric tilt boundary", "r²SCAN": 5.07, "PBEsol": 5.3, "RPBE": 4.41}, {"member": "168.3°, Σ97 (978)[11-2] symmetric tilt boundary", "r²SCAN": 5.05, "PBEsol": 5.28, "RPBE": 4.39}, {"member": "180.0°, Σ3 (111)[1-10] symmetric tilt boundary", "r²SCAN": 5.09, "PBEsol": 5.31, "RPBE": 4.44}], "agreement": {"margin": 0.04, "all methods": {"on_each_member's_sign": {"agree": 24, "disagree": 0}, "on_each_pair's_order": {"agree": 213, "disagree": 0, "too_close_to_tell": 63}}, "PBEsol against r²SCAN": {"on_each_member's_sign": {"agree": 24, "disagree": 0}, "on_each_pair's_order": {"agree": 217, "disagree": 0, "too_close_to_tell": 59}, "mean_difference": 0.201, "mean_absolute_difference_as_percent_of_the_mean_size": 3.9, "mean_absolute_difference_in_changes_between_members_as_percent_of_their_mean_size": 13.2}, "RPBE against r²SCAN": {"on_each_member's_sign": {"agree": 24, "disagree": 0}, "on_each_pair's_order": {"agree": 214, "disagree": 0, "too_close_to_tell": 62}, "mean_difference": -0.675, "mean_absolute_difference_as_percent_of_the_mean_size": 13.2, "mean_absolute_difference_in_changes_between_members_as_percent_of_their_mean_size": 11.4}}}, {"quantity": "the excess volume, in Å³/Å²", "methods_and_checks": ["DFT at 0 K in the DFT code, on the lowest form that a search with potentials found, but for any that was set aside. r²SCAN relaxed it, and PBEsol and RPBE are single points, scaled to their own bulk volumes. The parted faces keep the boundary's repeat, with no larger reconstruction, and may keep part of the boundary. This sort missed its lab check, of clean boundaries in metals. The median of three of our higher-energy boundaries stood for a polycrystal. The energies were measured hot, and ours are at 0 K. Works of separation are unchecked."], "members": [{"member": "23.1°, Σ75 (7-51)[11-2] symmetric tilt boundary", "r²SCAN": 0.26}, {"member": "27.5°, Σ53 (6-41)[11-2] symmetric tilt boundary", "r²SCAN": 0.34}, {"member": "30.4°, Σ87 (11 -7 2)[11-2] symmetric tilt boundary", "r²SCAN": 0.36}, {"member": "38.6°, Σ55 (9-52)[11-2] symmetric tilt boundary", "r²SCAN": 0.34}, {"member": "44.4°, Σ21 (4-21)[11-2] symmetric tilt boundary", "r²SCAN": 0.33}, {"member": "52.2°, Σ31 (7-32)[11-2] symmetric tilt boundary", "r²SCAN": 0.31}, {"member": "63.0°, Σ11 (113)[1-10] symmetric tilt boundary", "r²SCAN": 0.32}, {"member": "70.0°, Σ73 (11 -3 4)[11-2] symmetric tilt boundary", "r²SCAN": 0.31}, {"member": "72.6°, Σ77 (8-23)[11-2] symmetric tilt boundary", "r²SCAN": 0.32}, {"member": "78.5°, Σ15 (5-12)[11-2] symmetric tilt boundary", "r²SCAN": 0.34}, {"member": "85.1°, Σ59 (7-13)[11-2] symmetric tilt boundary", "r²SCAN": 0.36}, {"member": "88.8°, Σ49 (9-14)[11-2] symmetric tilt boundary", "r²SCAN": 0.33}, {"member": "101.5°, Σ5 (210)[001] symmetric tilt boundary", "r²SCAN": 0.3}, {"member": "111.5°, Σ79 (11 1 6)[11-2] symmetric tilt boundary", "r²SCAN": 0.37}, {"member": "117.0°, Σ33 (714)[11-2] symmetric tilt boundary", "r²SCAN": 0.37}, {"member": "122.9°, Σ35 (513)[11-2] symmetric tilt boundary", "r²SCAN": 0.36}, {"member": "135.6°, Σ7 (321)[-111] symmetric tilt boundary", "r²SCAN": 0.29}, {"member": "143.8°, Σ83 (735)[11-2] symmetric tilt boundary", "r²SCAN": 0.28}, {"member": "149.6°, Σ29 (423)[11-2] symmetric tilt boundary", "r²SCAN": 0.27}, {"member": "156.9°, Σ25 (534)[11-2] symmetric tilt boundary", "r²SCAN": 0.26}, {"member": "161.4°, Σ77 (645)[11-2] symmetric tilt boundary", "r²SCAN": 0.28}, {"member": "164.5°, Σ55 (756)[11-2] symmetric tilt boundary", "r²SCAN": 0.31}, {"member": "168.3°, Σ97 (978)[11-2] symmetric tilt boundary", "r²SCAN": 0.31}, {"member": "180.0°, Σ3 (111)[1-10] symmetric tilt boundary", "r²SCAN": 0.36}]}]}